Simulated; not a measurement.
{"step": "CH3CH2CH2CH2* → CH3CH2CH2CH* + H*", "face": "Ru(10-15)", "about": "Part of a network of reactions for the thermal atomic layer deposition of Ru on itself. The slab was cut from the crystal at rev-vdW-DF2's lattice (a = 2.711, c = 4.276 Å), and is 7.2 Å thick, with its lowest 50% of atoms held. It has narrow (0001) terraces, between steps of both close-packed sorts. In rev-vdW-DF2's tests of this slab with Cl, CO and an adatom, a finer k-mesh than the energies' moved an energy of adsorption by up to 0.01 eV (0.6%), a wider cell (where the site was the same) by 0.01 eV (0.6%), and more held layers by 0.13 eV (7.0%), where the percentages are of those energies' mean size.", "method": "Plane-wave PAW DFT in our DFT code. rev-vdW-DF2 made the structures and vibrations, from starts that learned potentials proposed, and r²SCAN+rVV10, optB88-vdW and RPBE are single points on those structures. optB88-vdW is close kin to rev-vdW-DF2, so their agreement shows little, and RPBE has no dispersion, so it binds large fragments too weakly. A star marks what is adsorbed. Each fragment is alone in its cell on a clean face, where a film that grows is crowded and rough. Energies are electronic, with no zero-point energy unless they say so. The slab is Ru80, with its lowest 40 atoms held, in a cell of 1.35 nm² by 25 Å, with a dipole correction. Its k-mesh is 2×2 shifted for structures and 3×3 for energies, which are extrapolated from a Gaussian smearing of 0.2 eV. Each energy had a search for lower electronic states. rev-vdW-DF2's also tested for a magnet, and the other methods have spin only where it found one. Wavenumbers are with the slab held still, so by the reduced mass the stretch of a bond to one of its atoms is too low, by up to about half where that atom is much the lighter. Reactants and products are each at their lowest found, and apart, from runs that aren't among those timed here. Atoms count as bonded within 1.22 times the sum of their covalent radii plus 0.1 Å, and hollows of different stacking aren't told apart.", "search": "The learned potential PET-MAD began 18 scans and 40 guesses with the bonds half made, and refined the lowest, which it also tried at 24 other places. Another learned potential climbed from 32 copies of the lowest tops. DFT tried 4 of the lowest paths, and a lower one may exist. Moves between sites and conformers are taken to be faster than the step. One calculator jumped between all these structures, which is the likely cause of any warning on its trajectory's energy.", "known_errors": ["Against 15 barriers of small molecules on Ru, Rh, Ir and NiAl, derived from measurements (three are those of functionals that match molecular beams, one of them RPBE), the mean absolute error was 0.41 eV (46% of the mean size) in rev-vdW-DF2, 0.50 (55%) in r²SCAN+rVV10, 0.35 (39%) in optB88-vdW and 0.16 (18%) in RPBE. On average rev-vdW-DF2 put the 7 from the gas 0.56 eV (77%) too low, the 5 splittings on the surface 0.29 eV (31%) too low and the 3 recombinations 0.28 eV (22%) too high. In rev-vdW-DF2, 29 differences between them of over 0.2 eV (0.87 on average) were 58% off, and 86% had the right sign. So rev-vdW-DF2 missed our pass mark (0.2 eV and 25%, with differences under 50% off and 85% right in sign). RPBE met it. Trends between faces are barely tested. No measured case had a halogen, a precursor or a large ligand, or was on Mo or a silicide.", "A random 162 steps were searched again on PET-MAD alone, about three times as hard and from another seed. In rev-vdW-DF2 its top was over 0.1 eV lower (about 14% of a typical barrier) in 24, and that much higher in 11. Only 10 of the lower ones were converged saddles that lead to the products, and those were at most 0.5 eV lower.", "As a test of the program alone, VASP made r²SCAN+rVV10 single points on the same structures for 1099 steps of smaller fragments without spin. Its barriers differed from our DFT code's by a mean 0.004 eV (0.6% of their mean size), and by at most 0.03."], "outcome": "The top is a saddle that was converged on DFT's forces, with a negative curvature along its mode. DFT relaxations from its two sides gave the structures before and after it. Those could stop at 0.05 eV/Å, so either may be a shelf and no true minimum.", "top_above_the_reactants_eV": {"rev-vdW-DF2": 0.47, "r²SCAN+rVV10": 0.48, "optB88-vdW": 0.5, "RPBE": 0.52, "range": "0.05 eV, 10% of their mean size (0.03 eV without RPBE)"}, "reaction_energy_eV": {"rev-vdW-DF2": -0.17, "r²SCAN+rVV10": -0.22, "optB88-vdW": -0.14, "RPBE": -0.05, "range": "0.17 eV, 117% of their mean size (0.08 eV without RPBE)", "signs": "agree"}, "rates": {"about": "By transition-state theory, at kT/h over the highest in free energy of the top and the two sides, with no tunnelling, diffusion or count of equivalent paths. Where two fragments meet, a constant is per site, and is to be multiplied by both coverages. The adsorbate's atoms vibrate harmonically on a rigid slab, with imaginary modes and those under 50 cm⁻¹ raised to that, which understates the entropy of what is loosely bound.", "°C": [200, 300, 400], "forward": {"rev-vdW-DF2_zero_point_change_to_the_top_eV": -0.1, "rev-vdW-DF2_prefactor_over_the_top_at_300_°C_per_s": "7.2e+12", "log10_rate_constant_per_s": {"rev-vdW-DF2": [8.9, 9.7, 10.2], "r²SCAN+rVV10": [8.7, 9.5, 10.0], "optB88-vdW": [8.6, 9.4, 9.9], "RPBE": [8.3, 9.1, 9.8], "range": [0.6, 0.6, 0.4], "range_without_RPBE": [0.3, 0.3, 0.3]}}, "backward": {"rev-vdW-DF2_zero_point_change_to_the_top_eV": 0.03, "rev-vdW-DF2_prefactor_over_the_top_at_300_°C_per_s": "1.2e+13", "log10_rate_constant_per_s": {"rev-vdW-DF2": [5.9, 7.2, 8.1], "r²SCAN+rVV10": [5.1, 6.6, 7.6], "optB88-vdW": [5.9, 7.2, 8.1], "RPBE": [6.6, 7.7, 8.6], "range": [1.5, 1.1, 1.0], "range_without_RPBE": [0.8, 0.6, 0.5]}}}, "in_rev-vdW-DF2": {"apart": {"CH3CH2CH2CH2*": "C to 2 Ru; C to 1 Ru; H to 1 Ru", "CH3CH2CH2CH*": "C to 2 Ru; C to 1 Ru; H to 1 Ru", "H*": "H to 2 Ru"}, "along_the_path": {"before": {"eV_against_the_top_on_the_structures_mesh": -0.35, "parting_C1–H2_Å": 1.15, "bonded": "C to 2 Ru; H to 1 Ru (×2); C to 1 Ru"}, "top": {"eV_against_the_top_on_the_structures_mesh": 0.0, "parting_C1–H2_Å": 1.62, "bonded": "C to 2 Ru; H to 1 Ru (×2); C to 1 Ru"}, "after": {"eV_against_the_top_on_the_structures_mesh": -0.56, "parting_C1–H2_Å": 2.77, "bonded": "C to 2 Ru; H to 2 Ru; C to 1 Ru; H to 1 Ru"}}, "at_the_top": {"bonds_to_the_slab_Å": {"C1–Ru(s)": [2.09, 2.1], "H2–Ru(s)": [1.68], "C4–Ru(s)": [2.48], "H5–Ru(s)": [1.99]}, "own_bonds_Å": {"C1–C4": 1.5, "C4–H5": 1.17, "C4–C7": 1.53, "C7–C10": 1.52}, "bader_charge_e": -0.3, "bader_charges_e": {"C1": -0.31, "C4": -0.0, "C7": 0.06, "C10": 0.02}, "work_function_eV": {"clean": 4.87, "with_it": 4.43}, "d_band_centre_of_the_bonded_atoms_when_clean_eV": -1.36, "largest_move_of_a_slab_atom_Å": 0.07, "wavenumbers_cm-1": "852i 46 56 95 133 215 228 271 344 425 520 571 699 798 851 894 991 1037 1056 1065 1164 1232 1236 1266 1309 1363 1409 1436 1441 1445 1786 2254 2880 2917 2942 2952 2982 3004 3007", "structure_Å": "C1 0.00 0.00 1.62; H2 -0.26 1.60 1.70; H3 0.94 0.07 2.17; C4 -1.09 -0.78 2.30; H5 -1.44 -1.65 1.60; H6 -0.71 -1.31 3.18; C7 -2.40 -0.03 2.61; H8 -2.17 0.75 3.35; H9 -2.73 0.50 1.69; C10 -3.50 -0.96 3.10; H11 -3.20 -1.49 4.01; H12 -4.42 -0.39 3.32; H13 -3.76 -1.71 2.33; Ru(s) -0.49 1.32 0.06; Ru(s) -0.18 -1.40 0.07"}}, "run_times": ["a search for a fragment's poses with the learned potential PET-MAD (93 atoms): 556 s on 16 vCPUs (AMD EPYC).", "a search for a step's saddles with the learned potential PET-MAD (93 atoms): 729 s on 16 vCPUs (Intel Xeon).", "rev-vdW-DF2 search for a saddle and its ends in our DFT code, with the learned potential PET-MAD choosing the steps, 2 runs (93 atoms): 528 to 964 s each on 16 vCPUs (AMD EPYC).", "rev-vdW-DF2 relaxation of a slab in our DFT code (80 atoms): 45 s on 16 vCPUs (AMD EPYC).", "rev-vdW-DF2 single point on a slab in our DFT code, with a search for lower electronic states, 3 runs (80 to 93 atoms): 31 to 494 s each on 16 vCPUs (AMD EPYC).", "r²SCAN+rVV10 single point on a slab in our DFT code, with a search for lower electronic states, 2 runs (80 to 93 atoms): 170 to 625 s each on 16 vCPUs (AMD EPYC, Intel Xeon).", "optB88-vdW single point on a slab in our DFT code, with a search for lower electronic states, 2 runs (80 to 93 atoms): 45 to 378 s each on 16 vCPUs (AMD EPYC, Intel Xeon).", "RPBE single point on a slab in our DFT code, with a search for lower electronic states, 2 runs (80 to 93 atoms): 39 to 63 s each on 16 vCPUs (AMD EPYC).", "searches for saddles and their ends with a learned potential, and not DFT (93 atoms): 16 s on one shared H100.", "rev-vdW-DF2 force constants of an adsorbate by finite differences in our DFT code, 3 runs (93 atoms): 560 to 1,906 s each on 16 vCPUs (AMD EPYC, Intel Xeon)."]}